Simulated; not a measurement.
{"molecule": "IF2", "what": "The cross section and rate for the ionisation of iodine difluoride by electrons, with its polarisability, in the gas", "formula": "F2I", "about": "Each species is calculated as one molecule in vacuum, in its lowest form found. Molecules are chosen to fill series, and some have never been made.", "series": ["The ions of MF2, in the gas", "The ions of IFₙ, in the gas"], "method": {"structure": "The lowest form found of the neutral, a doublet, from starts that the learned potential OrbMol-v2 proposed. It was relaxed in ωB97X-D3(BJ), in PySCF.", "cross_section": "The binary-encounter-Bethe (BEB) model of Kim and Rudd (Phys. Rev. A 50, 3954), a formula with no fitted constant, on the binding and kinetic energies of Hartree–Fock orbitals from PySCF 2.15.1. Those are in def2-TZVP. The level with the largest share (91%) of the orbital that ωB97X-D3(BJ)'s ion lacks is moved to ωB97M-V's vertical ionisation energy, as is any that lies above that, and the others keep Hartree–Fock's energies, which are often too deep. The rates depend strongly on those levels, so they're rougher than the peak. It's the total over all the ions that a collision gives, but leaves out excitation followed by autoionisation. Orbitals of like energies are listed together. Atoms beyond Ne have that basis uncontracted, and SBKJC core potentials, after Huo and Kim (Chem. Phys. Lett. 319, 576). Ionisation from those cores is left out.", "on_G₀W₀'s_levels": "The same sum, on ωB97X-D3(BJ)'s orbitals in that basis, with their binding energies from PySCF's G₀W₀ (density-fitted, by analytic continuation), and with no level moved. Each estimates a band of the photoelectron spectrum, without spin–orbit coupling, though beyond about 20 eV a real band often breaks up into satellites. Levels that DFT puts deeper than 40 eV only keep DFT's energies, and are marked so. A level's make-up is Löwdin's, in the free atoms' orbitals. Each spin has levels of its own, which only roughly stand for the ion's multiplets.", "dipole_and_polarisability": "ωB97M-V without its VV10 term, in PySCF, with all electrons in x2c-TZVPPall and diffuse functions. The polarisability is the electronic part alone, from the dipole in small static fields."}, "checks_against_measurements": ["On 13 measured peak cross sections of main-group molecules (etchants, CO2 and halides of Si, Ga, Ge and Sn), BEB on Hartree–Fock's levels is off by a mean of 1.54 Å² (20.6%), and it misses the limits that were set beforehand (20% in values, 50% in their differences, and 85% of those with the right sign). Its mean signed error is -9.8%, and its largest is 3.71 Å². Its differences between related molecules are 38% off, and 10 of the 11 that are clearly not zero have the right sign. On those 13, BEB on G₀W₀'s levels is off by 22.7%, and misses the limits too. On 7 more (alcohols, oxides of nitrogen and C2H2), which are too few to judge, the two are off by 12.5% and 20.6%, or 16.1% and 19.5% with a rough value for SiMe4.", "The rates, and the cross sections away from the peak, aren't checked.", "On 240 measured photoelectron bands up to 20 eV, of 50 small closed-shell molecules with no metal (matched in order), G₀W₀ is off by a mean of 0.24 eV (1.6%) and at most 1.0 eV, which passes the limit of 3% that was set beforehand. On 58 measured first bands of closed shells, many with heavy atoms, G₀W₀ is off by a mean of 0.15 eV (1.3%) and at most 0.5 eV, which passes the limit of 3% that was set beforehand. Radicals' aren't checked.", "On 16 measured polarisabilities (of hydrides, halides, three metallocenes and OsO4), ωB97M-V is off by a mean of 0.31 Å³ (3.6%), which passes the limit of 6% that was set beforehand, as do its trends. It had no case like this one, so this counts as unchecked."], "vertical_ionisation_energy_eV": {"ωB97M-V": 11.12, "PBE0-D3(BJ)": 11.02, "r²SCAN-D4": 10.81, "B2GP-PLYP-D3(BJ)": 11.03, "CCSD(T)": 11.04}, "Hartree–Fock_orbitals_[binding_eV,kinetic_eV,electrons]": [[11.6, 27.6, 1, "moved to the ionisation energy"], [12.0, 28.3, 1], [13.2, 36.9, 1], [14.3, 68.7, 1], [15.3, 74.8, 1], [16.3, 78.7, 1], [17.1, 78.6, 2], [17.5, 82.8, 2], [17.8, 72.3, 2], [18.3, 66.7, 1], [19.1, 67.8, 1], [19.6, 69.0, 1], [25.3, 28.0, 1], [27.3, 25.6, 1], [42.2, 101.9, 4], [714.9, 1013.5, 4]], "BEB_cross_section_Å²": {"12 eV": 0.0484, "15 eV": 0.422, "20 eV": 1.37, "30 eV": 3.23, "50 eV": 5.05, "70 eV": 5.69, "100 eV": 5.84, "200 eV": 5.03, "500 eV": 3.16, "1000 eV": 1.97}, "its_peak": {"eV": 94, "Å²": 5.85}, "BEB_rate_coefficient_for_Maxwellian_electrons_m³_per_s": {"kT = 2 eV": {"value": 6e-17, "with_the_methods'_highest_and_lowest_ionisation_energies": [6e-17, 6.6e-17]}, "kT = 3 eV": {"value": 6.2e-16, "with_the_methods'_highest_and_lowest_ionisation_energies": [6.2e-16, 6.6e-16]}, "kT = 5 eV": {"value": 5e-15, "with_the_methods'_highest_and_lowest_ionisation_energies": [5e-15, 5.2e-15]}, "kT = 10 eV": {"value": 3.1e-14, "with_the_methods'_highest_and_lowest_ionisation_energies": [3.1e-14, 3.2e-14]}}, "on_G₀W₀'s_levels": {"G₀W₀_levels_[binding_eV,kinetic_eV,electrons,make-up]": [[11.0, 37.1, 1, "75% I 5p, 24% F 2p"], [11.3, 38.0, 1, "74% I 5p, 25% F 2p"], [11.8, 45.3, 1, "65% I 5p, 33% F 2p"], [13.4, 77.2, 1, "80% F 2p"], [13.9, 80.4, 1, "85% F 2p"], [14.2, 80.6, 1, "98% F 2p"], [14.9, 66.0, 1, "79% F 2p, 21% I 5p"], [14.9, 83.3, 3, "99% F 2p"], [15.5, 64.0, 2, "74% F 2p, 24% I 5p"], [15.9, 59.2, 1, "67% F 2p, 32% I 5p"], [17.3, 68.1, 2, "76% F 2p"], [23.1, 28.6, 1, "77% I 5s"], [24.0, 27.8, 1, "79% I 5s"], [35.9, 101.3, 4, "90% F 2s"], [673.5, 1012.9, 4, "100% F 1s", "DFT's"]], "BEB_cross_section_Å²": {"12 eV": 0.0819, "15 eV": 0.54, "20 eV": 1.89, "30 eV": 4.02, "50 eV": 6.04, "70 eV": 6.71, "100 eV": 6.83, "200 eV": 5.82, "500 eV": 3.63, "1000 eV": 2.26}, "its_peak": {"eV": 90, "Å²": 6.86}, "BEB_rate_coefficient_for_Maxwellian_electrons_m³_per_s": {"kT = 2 eV": 8.2e-17, "kT = 3 eV": 8.4e-16, "kT = 5 eV": 6.6e-15, "kT = 10 eV": 3.9e-14}, "agreement": "Its first level, at 11.02 eV, is within 1% of ωB97M-V's vertical ionisation energy without its spin–orbit shift. Its peak is 17% above that on Hartree–Fock's levels, and its rate at kT = 3 eV is 36% above theirs."}, "in_ωB97M-V": {"dipole_moment_D": 0.91, "mean_polarisability_Å³": 5.59}, "atoms_in_ωB97X-D3(BJ)_Å": "I 0.000 0.000 0.000; F -1.496 0.939 0.850; F 0.994 -1.134 -1.253", "run_times": ["ωB97X-D3(BJ) relaxations of a neutral species, with its vibrations, and its single points in four functionals and with spin–orbit coupling, and its ions at that structure, its Hartree–Fock orbitals and its dipole in small fields, in PySCF (3 atoms): 196 s on 4 vCPUs (AMD EPYC).", "ωB97X-D3(BJ) single points of a neutral and its cation, with the neutral's Hartree–Fock orbitals and G0W0 levels, in PySCF (3 atoms): 25 s on 4 vCPUs (AMD EPYC)."]}